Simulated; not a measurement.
{"formula": "Sr8Mg", "space_group": "I4/mmm", "property": "optical response and colour of a metal", "method": {"name": "r²SCAN", "program": "dft", "known_error": "In our tests on 21 metals, its reflectance near 633 nm missed the measured one by 4 percentage points in the median, but by 19 to 28 in copper, TiN and AuAl₂, and in an earlier test by 38 in VN."}, "notes": ["The spectrum is that of independent particles, without local fields or spin–orbit coupling. The free electrons' damping isn't calculated, but taken as 0.1 eV. The transitions between bands are smeared by 0.1 eV, and their lifetimes, which would smooth peaks and dips, are left out.", "A reflectance is a flat surface's at normal incidence, and the colour is that of its mirror reflection in daylight. They and ε are means over polarisations. The film is free-standing and has that mean ε, and the sunlight is AM1.5G. The sphere is far smaller than the wavelength, and a value for a range is a mean over photon energy.", "The lowest plasmon is taken as the first energy at which ε₁ rises through zero with an ε₂ under 2, or under 5 if that zero is sharp. The strongest peak of energy loss can lie far higher."], "values": {"unscreened_plasma_energy_of_free_electrons_eV": 2.48, "least_unscreened_plasma_energy_over_polarisations_eV": 2.28, "polarisation_of_plasmon_and_onset": "along c", "lowest_plasmon_eV": 5.98, "interband_onset_eV": null, "reflectance_percent": {"450 nm": 57, "550 nm": 71, "633 nm": 71, "650 nm": 71}, "permittivity_at_633_nm": {"ε1": -8.7, "ε2": 6.3}, "interband_ε2": {"0.5 eV": 68, "0.75 eV": 33, "1 eV": 21, "1.25 eV": 15, "1.5 eV": 11, "2 eV": 5.8, "3 eV": 2.7, "5 eV": 1.3}, "plasmonic_quality_−ε1/ε2_at_633_nm": 1.4, "colour_CIELAB": {"L*": 87, "a*": -4, "b*": 11, "C*": 12}, "sunlight_absorbed_by_an_opaque_piece_percent": 31, "daylight_through_a_10_nm_film_percent": 59, "width_of_hyperbolic_range_eV": 0.0, "absorption_of_a_small_sphere_in_water_um2_per_um3": {"400 to 700 nm": 68, "700 to 1350 nm": 7.5}, "mean_interband_ε2_from_800_to_2500_nm": 25}, "structure": {"cell": {"a": 12.746, "c": 5.693}, "sites": [["Sr", "8h", 0.3422, 0.3422, 0], ["Sr", "8i", 0.3276, 0, 0], ["Mg", "2a", 0, 0, 0]], "relaxed_in": "r²SCAN", "starting_structure": "a calculated one from the Alexandria database"}, "ground_state": {"method": "r²SCAN", "program": "dft", "energy_above_hull_meV_per_atom": 53, "magnetic_order": "none"}, "notes_on_the_results": {"notes": ["The free electrons' plasma energy is 2.48 eV (2.3 across c and 2.8 along c). The plasmon is given for light polarised along c, where the crystal conducts best. With the transitions between bands, the lowest plasmon lies at 5.98 eV, where that polarisation's ε₁ rises through zero and ε₂, with the free electrons' part, is 1.1. By axis, the lowest plasmons are: 5.44 eV across c and 5.98 eV along c.", "Up to 8 eV, the mean ε₂ of the transitions between bands has a local peak of 1.5 at 6.4 eV. For light polarised along c, the ε₂ of the transitions between bands is already over 1 at 0.3 eV, the lowest energy that is looked at, so no onset is given. A clear window, in which it stays under 1 just above the plasmon, is looked for only where the plasmon lies under 5 eV.", "At 633 nm, depending on the polarisation, it reflects 74% across c and 67% along c, a contrast of 7 points.", "Between 0.5 and 5 eV, a small sphere of it in water absorbs with its most prominent peak at 2.68 eV, where its cross-section for each volume is 124 μm² per μm³ and ε is −3.1 + 2.2i for the polarisation that absorbs most. The sphere's plasmon needs ε₁ near −3.5 and a small ε₂.", "From 5.98 eV to 6.37 eV, ε₁ is negative for one polarisation and positive for another, and that is the widest of several such stretches. But to count as hyperbolic it has to be larger in size than ε₂ in both, and no such range is 0.05 eV wide. Within that stretch it comes nearest at 6.30 eV, where ε is −0.07 + 1.5i across c and 0.05 + 1.4i along c."]}, "run_times": {"this_property": ["r²SCAN single point with independent-particle optics (9 atoms, 160 k-points, 80-point k-mesh for the optics, 205 bands, k·p interpolation between the k-points): 2.0 min on 4 vCPUs (AMD EPYC)."]}}